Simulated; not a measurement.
{"formula": "BaGa2Te4", "space_group": "Cccm", "property": "band gap under pressure", "method": {"name": "r²SCAN+rVV10, from cells of slightly less and more volume with the shape and atoms relaxed, at 0 K", "program": "dft", "known_error": "In our tests of r²SCAN on nine mostly stiff crystals without moments, the gap's dE/d ln V was on average 1.0 eV from the measured one and its dE/dP 7 meV per GPa, though a soft crystal's error per GPa can be many times that."}, "notes": ["The slopes leave out spin–orbit coupling, which can change them.", "The remaining notes are on the crystal's structure and ground state.", "Without spin–orbit coupling, a narrow gap in r²SCAN+rVV10 of a compound of Sb, Te, Hg or Tl can be too wide as well as too narrow.", "With spin–orbit coupling a gap in r²SCAN+rVV10 is usually too narrow, so it needn't be nearer the real one than the gap without."], "values": {"gap_slope_with_pressure_meV_per_GPa": null, "gap_slope_with_log_volume_eV": null, "least_direct_gap_slope_with_log_volume_eV": 1.95, "hydrostatic_bulk_modulus_GPa": 25.1}, "structure": {"cell": {"a": 6.743, "b": 12.023, "c": 12.06}, "sites": [["Ba", "4a", 0, 0, 0.25], ["Ga", "8l", 0.0007, 0.2551, 0], ["Te", "8k", 0.25, 0.25, 0.1686], ["Te", "8l", 0.2433, 0.9186, 0]], "relaxed_in": "r²SCAN+rVV10", "starting_structure": "a calculated one from the Alexandria database"}, "ground_state": {"method": "r²SCAN+rVV10", "program": "dft", "energy_above_hull_meV_per_atom": 0, "band_gap_eV": 0.82, "band_gap_with_spin_orbit_eV": 0.58, "magnetic_order": "none"}, "notes_on_the_results": {"notes": ["With 2% less and more volume (steps of 0.02 in ln V), and the shape and atoms relaxed, the pressure changes by +0.52 and −0.48 GPa, which is a bulk modulus of 25.1 GPa. Each 1% of volume changes a by 0.22%, b by 0.37% and c by 0.40%.", "The r²SCAN+rVV10 gap changes by −62 meV when squeezed and by +42 meV when stretched. Those make no single slope, as the top of the valence bands moves to another k-point when squeezed. The squeezed side alone gives a dE/d ln V of 3.08 eV and the stretched side 2.12, and neither counts as a result.", "The least direct gap changes by −39 meV when squeezed and by +39 meV when stretched, so its dE/d ln V is 1.95 eV and its dE/dP is −77.7 meV per GPa."]}, "run_times": {"this_property": ["r²SCAN+rVV10 relaxation in a fixed cell, 6 runs (14 atoms, 108 k-points): from 8 s (1 step) to 36 s (4 steps) on 16 vCPUs, summing to 2.2 min.", "r²SCAN+rVV10 single point with band energies, 3 runs (14 atoms, 48 k-points): from 12 s (bands at 24 k-points) to 17 s (bands at 23 k-points) on 16 vCPUs, summing to 44 s.", "Together these used 47 vCPU-minutes."]}}